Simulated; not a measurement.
{"formula": "PdAg6Au5", "space_group": "Immm", "property": "relaxed structure and formation energy", "method": {"name": "r²SCAN", "program": "dft", "known_error": "On alloys and other crystals with few anions or none in our tests, it missed measured formation enthalpies by 0.05 eV per atom and volumes by 1.5% on average. Its competing phases and elements may have used any of our builds. Put on one zero, their energies agreed within 0.13 meV per atom in nine of ten, but about one magnetic run in fifty ended in another state."}, "notes": ["A learned potential took the relaxation's first steps, and DFT finished it. No distortion of lower symmetry was looked for, except any that an order of spins or orbitals brings, so the crystal may be unstable against one.", "The values with spin–orbit coupling rest on a further run, with no atom moved. All the others leave it out.", "The hull is built from a list of measured and predicted phases of these elements, in the same method. Most of those were relaxed by a learned potential and then loosely by DFT, which in a few left the potential's cell as it was.", "In our tests the cohesive energies of 22 transition metals missed by 0.4 eV per atom on average, and a compound carries its elements' errors in proportion.", "The states at the Fermi level are averaged over about 0.1 eV.", "A label such as Ag1 counts that element's sites, in the structure's order.", "The formation energy is relative to fcc Pd (ferromagnetic in r²SCAN, unlike the real metal; the moments lower that metal by about 10 meV per Pd atom), fcc Ag and fcc Au.", "Our list of phases has no other structure of this formula, so none was compared."], "structure": {"cell": {"a": 4.061, "b": 8.308, "c": 12.166}, "sites": [["Pd", "2a", 0, 0, 0], ["Ag", "4h", 0, 0.2533, 0.5], ["Ag", "8l", 0, 0.2481, 0.1657], ["Au", "2d", 0.5, 0, 0.5], ["Au", "4i", 0, 0, 0.3333], ["Au", "4j", 0.5, 0, 0.1647]], "relaxed_in": "r²SCAN", "before_relaxation": {"source": "a calculated one from the Alexandria database", "space_group": "Immm", "cell": {"a": 4.138, "b": 8.33, "c": 12.303}, "sites": [["Pd", "2a", 0, 0, 0], ["Ag", "4h", 0, 0.2531, 0.5], ["Ag", "8l", 0, 0.2483, 0.1657], ["Au", "2d", 0.5, 0, 0.5], ["Au", "4i", 0, 0, 0.3332], ["Au", "4j", 0.5, 0, 0.1648]]}}, "values": {"formation_energy_eV_per_atom": -0.096, "energy_above_hull_meV_per_atom": 0, "cohesive_energy_eV_per_atom": 3.3, "band_gap_eV": 0.0, "states_at_fermi_level_per_eV_per_atom": 0.22, "unenhanced_sommerfeld_coefficient_mJ_per_K2_per_mol_of_atoms": 0.53, "density_g_per_cm3": 14.07, "volume_Å3_per_atom": 17.1, "magnetic_order": "none", "formation_energy_with_spin_orbit_eV_per_atom": -0.096, "band_gap_with_spin_orbit_eV": 0.0, "states_at_fermi_level_with_spin_orbit_per_eV_per_atom": 0.23, "dimensions_of_bonding": 3, "is_polar": false, "nearest_neighbours_Å": {"Pd–Au": 2.85, "Ag–Ag": 2.86, "Au–Au": 2.87}, "neighbours": {"Pd": "4 Au at 2.85 Å and 8 Ag at 2.88 Å [cuboctahedron]", "Ag1": "4 Ag at 2.86 Å, 6 Au (2 at 2.87 and 4 at 2.92 Å) and 2 Pd at 2.88 Å [cuboctahedron]", "Ag2": "4 Ag (2 at 2.86 and 2 at 2.89 Å), 1 Pd at 2.88 Å and 7 Au at 2.89 to 2.94 Å [cuboctahedron]", "Au1": "4 Au at 2.87 Å and 8 Ag (4 at 2.91 and 4 at 2.92 Å) [cuboctahedron]", "Au2": "4 Au (2 at 2.87 and 2 at 2.89 Å) and 8 Ag (2 at 2.90 and 6 at 2.92 Å) [cuboctahedron]", "Au3": "2 Pd at 2.85 Å, 8 Ag (2 at 2.87, 4 at 2.89 and 2 at 2.94 Å) and 2 Au at 2.89 Å [cuboctahedron]"}, "lowest_mixture_of_other_formulas": [{"formula": "AgAu", "space_group": "P4/mmm", "share_of_atoms": 0.667, "formation_energy_eV_per_atom": -0.079, "structure_is_by_analogy": true}, {"formula": "PdAg2Au", "space_group": "P4/mmm", "share_of_atoms": 0.333, "formation_energy_eV_per_atom": -0.116, "structure_is_from": "Alexandria"}], "energy_above_that_mixture_meV_per_atom": -5}, "notes_on_the_results": {"notes": ["The relaxed crystal is itself among the listed phases, one from Alexandria.", "No lower state came from starting with parallel spins."]}, "run_times": {"relaxation_and_ground_state": ["The learned potential PET-MAD, first guess at the structure, which DFT may not use (12 atoms): 13 s on 4 vCPUs (AMD EPYC).", "r²SCAN single point, 5 runs (12 atoms): from 13 s (144 k-points, light settings) to 30 s (432 k-points) on 4 vCPUs (AMD EPYC), summing to 1.7 min.", "r²SCAN relaxation (12 atoms, 189 k-points, 6 steps): 13 s on 16 vCPUs (AMD EPYC).", "r²SCAN single point with band energies (12 atoms, 288 k-points, bands at 193 k-points): 19 s on 16 vCPUs (AMD EPYC).", "r²SCAN single point with density of states (12 atoms, 128 k-points, 1,024-point k-mesh for the density of states): 14 s on 16 vCPUs (AMD EPYC).", "r²SCAN+SOC single point with density of states (12 atoms, 128 k-points, 1,024-point k-mesh for the density of states): 42 s on 16 vCPUs (AMD EPYC).", "Together these used 31 vCPU-minutes."]}}